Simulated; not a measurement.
{"formula": "MnNi6Ga", "space_group": "P4/mmm", "property": "magnetic ground state among collinear orders", "method": {"name": "r²SCAN", "program": "dft", "known_error": "On metals of V to Ni other than oxides and halides in our tests, it told rightly whether a magnet has a net moment or is an antiferromagnet in 82 of 96, made strong magnets' net moments 14% too large on average, and gave moments to 13 of 22 that have no magnetic order. Its competing phases and elements may have used any of our builds. Put on one zero, their energies agreed within 0.13 meV per atom in nine of ten, but about one magnetic run in fifty ended in another state."}, "notes": ["The moments are spins alone, and a site's is that within a sphere whose radius is about 0.4 of its atom's shortest bond.", "A label such as Ni1 counts that element's sites, in the structure's order.", "Moments that are too large can reverse the polarisation's sign, as they do in iron.", "In our tests r²SCAN made most magnetic metals' net moments too large, a few by over half. A weak moment can be several times too large, and even a large one may not be real."], "caution": "Some of these results are doubtful; see the notes after them.", "structure": {"cell": {"a": 3.556, "c": 7.036}, "sites": [["Mn", "1a", 0, 0, 0], ["Ni", "1c", 0.5, 0.5, 0], ["Ni", "1d", 0.5, 0.5, 0.5], ["Ni", "4i", 0, 0.5, 0.2512], ["Ga", "1b", 0, 0, 0.5]], "relaxed_in": "r²SCAN", "starting_structure": "a calculated one from the Alexandria database"}, "values": {"magnetic_order": "ferromagnetic", "kind_of_order_is_decided_in_this_method": true, "net_moment_μB_per_formula_unit": 6.53, "magnetisation_T": 0.86, "site_moments_μB": {"Mn": 3.53, "Ni1": 0.7, "Ni2": 0.46, "Ni3": 0.56, "Ga": -0.04}, "spin_polarisation_at_fermi_level_percent": -22, "list_of_orders": [{"order": "parallel spins", "energy_meV_per_magnetic_atom": 0}, {"order": "spins opposed in none of the Mn–Mn pairs at 3.56 Å and half at 7.04 Å", "energy_meV_per_magnetic_atom": 10.3}, {"order": "spins opposed in none of the Mn–Mn pairs at 3.56 Å and all at 7.04 Å", "energy_meV_per_magnetic_atom": 25}, {"order": "spins opposed in all of the Mn–Mn pairs at 3.56 Å and none at 7.04 Å", "energy_meV_per_magnetic_atom": 66}]}, "ground_state": {"method": "r²SCAN", "program": "dft", "energy_above_hull_meV_per_atom": 4}, "notes_on_the_results": {"notes": ["By their coarse meshes of k-points, the list's energies can be several meV off.", "The polarisation is averaged over about 0.1 eV, and is negative since it favours the minority spin.", "This is the lowest state found from eight collinear starts. The list's distances and energies, per magnetic atom, are from rougher runs with fewer k-points, on the structure relaxed from parallel spins. With the two compared states relaxed and with the full k-points, the best other state of short period (spins opposed in none of the pairs at 3.56 Å and all at 7.04 Å) lies 26 meV per magnetic atom higher. An order that turns over less often, as with two layers up and two down, or unevenly, as with one spin in four, lies closer to parallel spins, at +12.1 meV per magnetic atom with the full k-points, but isn't counted as the best other state. The list leaves out further states, from +69 up. The atoms that count as magnetic here are all of the Mn and 5/6 of the Ni."]}}